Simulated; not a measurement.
{"reaction": "MoCpMe(CO)3 + NH3 → MoCp(NH2)(CO)3 + CH4", "what": "Exchange of Me in tricarbonyl(cyclopentadienyl)(methyl)molybdenum with NH3, in the gas", "ligands": {"Cp": "cyclopentadienyl", "Me": "methyl", "CO": "carbonyl", "NH2": "amido"}, "about": "Each species is calculated as one uncharged molecule in vacuum, in its lowest form found, whatever its form in a real solid, liquid or vapour. Molecules are chosen to fill series, and some have never been made.", "series": ["Exchange of X in MoCp(CO)3X with NH3, in the gas", "Exchange of Me in MoCpMe(CO)3 with a co-reactant, in the gas"], "method": {"program": "The DFT code, in Gaussian basis sets, with all electrons and scalar relativity (X2C).", "structures": "Shapes, conformers and spins were searched with the learned potential OrbMol-v2. The lowest few of each spin were then relaxed in PBE0-D3(BJ), which also gave the harmonic vibrations. That used x2c-TZVPPall on C and H, and the energies' basis on other atoms.", "energies": "Single points on those structures, each with a search for lower electronic states, in x2c-TZVPPall (quadruple zeta from K on) with added diffuse functions, and with no counterpoise correction. Open shells are unrestricted, and so is a singlet where that lowers it. Each species has the spin that is lowest in ωB97M-V, which is the main method. ωB97M(2) is a double hybrid. Its second-order term can fail badly for a partly filled d shell, above all in the first row.", "CCSD(T)": "On restricted Hartree–Fock orbitals, in x2c-TZVPPall, plus MP2's change on going to x2c-QZVPPall with added diffuse functions. Hf to Hg instead have cc-pwCVTZ-PP and cc-pwCVQZ-PP, with core potentials. The valence is correlated, with any shells just under it, and the rest is frozen. It isn't extrapolated to a complete basis.", "thermal_terms": "An ideal gas at 1 bar, of rigid rotors with PBE0-D3(BJ)'s unscaled harmonic vibrations. The entropy of modes under about 100 cm⁻¹ is damped by Grimme's formula. Only one conformer counts, so entropies and free energies of floppy molecules are rough. All the methods share these terms, and the spin–orbit shift.", "charges_and_bond_orders": "Intrinsic charges and spin populations come from the DFT code's own form of intrinsic atomic orbitals, and bond orders are Wiberg–Mayer indices in similar orbitals.", "spin_orbit_coupling": "Its shift is that of self-consistent two-component PBE0, in a triple-zeta basis with spin–orbit core potentials on heavy atoms. A light degenerate radical has its first-order lowering instead, and a free F, Cl or Br atom has its hydride's shift plus that lowering (an atom's from the DFT code's built-in PBE atom)."}, "check_against_measurements": "This reaction counts as unchecked, as the check had too few cases like it. On 30 measured exchange enthalpies (nearly all the mean, per ligand, of replacing all of a centre's halides, methyls or hydrides with HF or water), ωB97M-V is off by a mean of 5 kJ/mol (11%), and passes the marks that were set beforehand.", "check_of_the_search": "Of 139 random reactions that were searched again, with 2.5 times the effort and other random starts, 0 of 263 species and 2 of 32 saddles came out over 4 kJ/mol lower. The largest fall in a barrier was 41 kJ/mol (13%). The reaction enthalpies moved by a mean of 0.1 kJ/mol (0.04%). That leaves out 1 whose repeat hadn't ended.", "products_less_reactants": {"enthalpy_at_298_K_kJ_per_mol": {"ωB97M-V": -2.9, "PBE0-D3(BJ)": -3.3, "r²SCAN-D4": -13.3, "ωB97M(2)": -3.5, "CCSD(T)": -2.6}, "agreement": "The 5 values leave its sign open, as at least one is within 4 kJ/mol of zero. They span 11 kJ/mol.", "its_parts_kJ_per_mol": {"ωB97M-V electronic energy": -1.2, "spin–orbit shift": 0.0, "PBE0-D3(BJ) zero-point energy": -1.7, "heating to 298 K": 0.0}, "PBE0-D3(BJ)_entropy_at_298_K_J_per_mol_K": -7, "ωB97M-V_Gibbs_energy_at_1_bar_kJ_per_mol": {"298 K": -1, "500 K": 1, "700 K": 3}, "D3(BJ)_dispersion's_part_of_PBE0's_value_kJ_per_mol": 2.4}, "barrier": {"path": "One step, in the reactant's spin, in which one molecule of the co-reactant binds to the centre, and passes a hydrogen to the leaving ligand's donor atom. No other mechanism was searched, and one may be faster. Any complex of the two reactants isn't calculated here. Where a Lewis acid meets a base such as NH3 or H2O, the barrier from their complex can be higher by 100 kJ/mol or more.", "search": "It's the lowest found in 24 tries with the learned potential OrbMol-v2, refined in PBE0-D3(BJ). Only the potential's own saddle, which lies close by, was followed downhill to both sides.", "check_against_measurements": "This kind of step is unchecked, as the check had no such case. A check on 9 measured activation energies (of β-hydride elimination from alkyls of B, Al and Ga, and of the decay of SiH4, Si2H6 and GeH4) missed its marks, as only 5 gave a saddle in PBE0. With ωB97M-V added for such saddles, 9 of the same cases give one, and ωB97M-V is off by a mean of 10 kJ/mol (6.3%), and most on Si2H6, whose saddle lies under its products. Its changes between like molecules are 83% off, and too few are clear for a verdict.", "from_the_separate_reactants_to_the_saddle_without_tunnelling": {"enthalpy_at_298_K_kJ_per_mol": {"ωB97M-V": 233.9, "PBE0-D3(BJ)": 220.6, "r²SCAN-D4": 207.6, "ωB97M(2)": 238.1, "CCSD(T)": 235.3}, "agreement": "The 5 values agree on its sign. They span 31 kJ/mol, or 13% of ωB97M-V's.", "its_parts_kJ_per_mol": {"ωB97M-V electronic energy": 247.6, "spin–orbit shift": -0.1, "PBE0-D3(BJ) zero-point energy": -11.5, "heating to 298 K": -2.2}, "PBE0-D3(BJ)_entropy_at_298_K_J_per_mol_K": -135, "ωB97M-V_Gibbs_energy_at_1_bar_kJ_per_mol": {"298 K": 274, "500 K": 303, "700 K": 330}, "D3(BJ)_dispersion's_part_of_PBE0's_value_kJ_per_mol": -14.9}, "saddle_in_PBE0-D3(BJ)": {"imaginary_wavenumber_cm⁻¹": 1486, "breaking": [{"bond": "N–H", "length_Å": 1.364, "order": 0.38}, {"bond": "Mo–C", "length_Å": 2.369, "order": 0.33}], "forming": [{"bond": "C–H", "length_Å": 1.37, "order": 0.44}, {"bond": "Mo–N", "length_Å": 2.162, "order": 0.53}], "moving_hydrogen's_intrinsic_charge_e": 0.26, "centre's_intrinsic_charge_e": 0.65, "atoms_Å": "Mo 0.000 0.000 0.000; C 1.171 2.182 1.858; C -0.142 1.585 1.732; C -0.749 2.183 0.583; C 0.223 2.992 -0.019; C 1.383 3.034 0.805; H 1.884 1.934 2.633; H -0.699 1.197 2.574; H -1.802 2.184 0.344; H 0.095 3.530 -0.949; H 2.305 3.540 0.564; C -0.686 -0.019 -2.267; H 0.011 0.037 -3.104; H -0.899 1.018 -1.969; H -1.632 -0.447 -2.601; C -1.852 -0.594 0.511; O -2.897 -0.965 0.788; C 1.864 0.495 -0.611; O 2.930 0.692 -0.970; C 0.831 -0.896 1.601; O 1.330 -1.448 2.463; N 0.367 -2.000 -0.733; H -0.154 -1.102 -1.618; H 1.308 -2.334 -0.873; H -0.239 -2.759 -0.466"}}, "rates": {"method": "Transition-state theory for this one path, with no tunnelling or recrossing, for a free precursor molecule in 100 Pa of the co-reactant. It's capped where the step or its reverse would outrun the collisions of hard spheres 5 Å across. Where the two bind by over about 90 kJ/mol, most of the precursor can be held as their complex, and reacts more slowly than this. It's the forward rate alone, in the high-pressure limit, so a small molecule at a reactor's pressure can be far slower, and a surface far faster. The rates aren't checked against measurements, and an error of 10 kJ/mol changes one 8-fold at 300 °C. The methods share their entropies, whose error can be tenfold too, and isn't in the spread.", "200 °C": {"log10_of_the_rate_per_s": {"ωB97M-V": -23.0, "PBE0-D3(BJ)": -21.5, "r²SCAN-D4": -20.1, "ωB97M(2)": -23.5, "CCSD(T)": -23.1}, "spread_across_methods_in_powers_of_ten": 3.4, "in_ωB97M-V": {"set_by": "the saddle", "ΔH_kJ_per_mol": 236, "log10_of_the_prefactor_of_exp(−ΔH/RT)_per_s": 3.0}}, "300 °C": {"log10_of_the_rate_per_s": {"ωB97M-V": -18.4, "PBE0-D3(BJ)": -17.2, "r²SCAN-D4": -16.0, "ωB97M(2)": -18.8, "CCSD(T)": -18.6}, "spread_across_methods_in_powers_of_ten": 2.8, "in_ωB97M-V": {"set_by": "the saddle", "ΔH_kJ_per_mol": 237, "log10_of_the_prefactor_of_exp(−ΔH/RT)_per_s": 3.2}}, "400 °C": {"log10_of_the_rate_per_s": {"ωB97M-V": -15.2, "PBE0-D3(BJ)": -14.2, "r²SCAN-D4": -13.2, "ωB97M(2)": -15.5, "CCSD(T)": -15.3}, "spread_across_methods_in_powers_of_ten": 2.4, "in_ωB97M-V": {"set_by": "the saddle", "ΔH_kJ_per_mol": 238, "log10_of_the_prefactor_of_exp(−ΔH/RT)_per_s": 3.3}}}, "species": [{"species": "MoCpMe(CO)3", "name": "tricarbonyl(cyclopentadienyl)(methyl)molybdenum", "formula": "C9H8MoO3", "spin": "singlet", "spins_tried": ["singlet", "triplet", "quintet"], "starts_relaxed": {"by the learned potential": 38, "by DFT, until clearly higher": 3}, "in_PBE0-D3(BJ)": {"bonds_to_the_centre": [{"ligand": "Cp", "count": 1, "binds": "by 5 of its 5 possible donor atoms", "distances_Å": {"Mo–C": [2.318, 2.318, 2.355, 2.355, 2.376]}, "sum_of_those_bonds'_orders": 1.21, "ligand's_intrinsic_charge_e": -0.23}, {"ligand": "Me", "count": 1, "distances_Å": {"Mo–C": 2.298}, "bond_order": 0.63, "relaxed_force_constant_N_per_m": 142, "ligand's_intrinsic_charge_e": -0.2}, {"ligand": "CO", "count": 3, "distances_Å": {"Mo–C": 1.971}, "bond_order": 0.99, "relaxed_force_constant_N_per_m": 280, "ligand's_intrinsic_charge_e": -0.05}], "angles_degrees": {"C–Mo–C": [72, 78, 104, 131], "C–Mo–Cp": [111, 119, 127]}, "centre's_charge_e": {"intrinsic": 0.58, "Bader": 1.39}, "dipole_moment_D": 3.94, "highest_filled_level_eV": -6.41, "orbital_gap_eV": 5.11, "zero_point_energy_kJ_per_mol": 386.9, "entropy_at_298_K_J_per_mol_K": 474, "strongest_harmonic_infrared_bands_[cm⁻¹,km/mol]": [[518, 63], [592, 62], [830, 67], [2047, 2094], [2121, 751]], "atoms_Å": "Mo 0.000 0.000 0.000; C 0.815 1.625 1.439; C -0.541 1.373 1.788; C -1.356 1.792 0.707; C -0.506 2.301 -0.302; C 0.832 2.199 0.143; H 1.677 1.439 2.060; H -0.890 0.962 2.722; H -2.433 1.746 0.666; H -0.824 2.685 -1.258; H 1.707 2.515 -0.402; C -0.572 -0.023 -2.226; H -0.513 -0.998 -2.702; H 0.099 0.661 -2.746; H -1.595 0.344 -2.308; C -1.451 -1.312 -0.243; O -2.319 -2.043 -0.388; C 1.515 -0.756 -1.009; O 2.403 -1.158 -1.608; C 0.582 -1.460 1.192; O 0.919 -2.311 1.881"}}, {"species": "NH3", "name": "ammonia", "formula": "H3N", "smiles": "N", "spin": "singlet"}, {"species": "MoCp(NH2)(CO)3", "name": "amidotricarbonyl(cyclopentadienyl)molybdenum", "formula": "C8H7MoNO3", "spin": "singlet", "spins_tried": ["singlet", "triplet", "quintet"], "starts_relaxed": {"by the learned potential": 46, "by DFT, until clearly higher": 4}, "in_PBE0-D3(BJ)": {"bonds_to_the_centre": [{"ligand": "Cp", "count": 1, "binds": "by 5 of its 5 possible donor atoms", "distances_Å": {"Mo–C": [2.317, 2.318, 2.383, 2.383, 2.431]}, "sum_of_those_bonds'_orders": 1.22, "ligand's_intrinsic_charge_e": -0.21}, {"ligand": "NH2", "count": 1, "distances_Å": {"Mo–N": 2.123}, "bond_order": 0.68, "relaxed_force_constant_N_per_m": 153, "ligand's_intrinsic_charge_e": -0.33}, {"ligand": "CO", "count": 3, "distances_Å": {"Mo–C": 1.982}, "bond_order": 0.97, "relaxed_force_constant_N_per_m": 255, "ligand's_intrinsic_charge_e": -0.04}], "angles_degrees": {"C–Mo–C": [77, 104], "C–Mo–Cp": [112, 128], "C–Mo–N": [78, 139], "Cp–Mo–N": [109]}, "centre's_charge_e": {"intrinsic": 0.68, "Bader": 1.53}, "dipole_moment_D": 2.8, "highest_filled_level_eV": -5.94, "orbital_gap_eV": 4.22, "zero_point_energy_kJ_per_mol": 358.3, "entropy_at_298_K_J_per_mol_K": 473, "strongest_harmonic_infrared_bands_[cm⁻¹,km/mol]": [[570, 45], [609, 60], [819, 81], [2050, 2014], [2124, 785]], "atoms_Å": "Mo 0.000 0.000 0.000; C -0.542 -2.313 0.184; C -0.155 -1.922 1.480; C -1.034 -0.921 1.939; C -2.006 -0.704 0.923; C -1.701 -1.566 -0.163; H -0.062 -3.063 -0.424; H 0.734 -2.252 1.991; H -0.994 -0.429 2.897; H -2.845 -0.029 0.982; H -2.268 -1.662 -1.075; N 2.009 -0.128 0.675; H 2.725 -0.333 -0.009; H 2.368 0.634 1.234; C 0.994 -0.062 -1.713; O 1.566 -0.135 -2.700; C 0.324 1.838 0.668; O 0.502 2.887 1.086; C -1.107 1.121 -1.204; O -1.709 1.792 -1.910"}}, {"species": "CH4", "name": "methane", "formula": "CH4", "smiles": "C", "spin": "singlet"}], "run_times": ["search over shapes, conformers and spins, with the learned potential OrbMol-v2, 4 runs (4 to 21 atoms): 11 to 355 s each on 4 vCPUs (AMD EPYC).", "PBE0-D3(BJ) relaxations and vibrations, in the DFT code (21 atoms): 324 s on 16 vCPUs (AMD EPYC).", "single points in four functionals, with PBE0's charges and bond orders, in the DFT code, 2 runs (21 to 25 atoms): 127 to 517 s each on 16 vCPUs (AMD EPYC).", "PBE0-D3(BJ) relaxations and vibrations, in the DFT code, 2 runs (4 to 5 atoms): 7 s each on 4 vCPUs (AMD EPYC).", "single points in four functionals, with PBE0's charges and bond orders, in the DFT code, 2 runs (4 to 5 atoms): 14 to 15 s each on 4 vCPUs (AMD EPYC).", "PBE0-D3(BJ) relaxations and vibrations, in the DFT code (20 atoms): 709 s on 8 vCPUs (AMD EPYC).", "single points in four functionals, with PBE0's charges and bond orders, in the DFT code (20 atoms): 216 s on 8 vCPUs (AMD EPYC).", "PBE0 single points without and with spin–orbit coupling, in the DFT code, 3 runs (20 to 25 atoms): 17 to 32 s each on 8 vCPUs (AMD EPYC).", "CCSD(T) in a triple-zeta basis, and MP2 in a quadruple-zeta one, in the DFT code, 2 runs (21 to 25 atoms): 34 to 69 s each on one H200.", "PBE0 single points without and with spin–orbit coupling, in the DFT code, 2 runs (4 to 5 atoms): 3 s each on 4 vCPUs (AMD EPYC).", "CCSD(T) in a triple-zeta basis, and MP2 in a quadruple-zeta one, in the DFT code, 2 runs (4 to 5 atoms): 3 to 5 s each on 4 vCPUs (AMD EPYC).", "CCSD(T) in a triple-zeta basis, and MP2 in a quadruple-zeta one, in the DFT code (20 atoms): 35 s on one H100.", "search for the saddle point, with the learned potential OrbMol-v2 (25 atoms): 963 s on 4 vCPUs (AMD EPYC).", "PBE0-D3(BJ) saddle search and vibrations, in the DFT code (25 atoms): 199 s on 16 vCPUs (AMD EPYC)."]}